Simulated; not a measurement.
{"formula": "Ba7TeSe5", "space_group": "Cmcm", "property": "surface energy and work function", "of": {"face": "(0 1 0)", "termination": "Te, with 2 Se at 0.35 Å and 2 Ba at 1.82 Å beneath it as cut"}, "method": {"name": "r²SCAN+rVV10 on a slab", "program": "dft", "known_error": "In our r²SCAN tests on four faces of Fe and Ni, work functions were 0.25 to 1.0 eV too low, and Fe's mean surface energy matched measurement; other magnets' are untested."}, "notes": ["The slab was started in the crystal's magnetic order, and no other was tried at the face.", "The surface stress is rough: in our test on one face of a metal, it went from 0.8 to 1.9 N/m with the mesh and the thickness.", "The cut isn't flat, but goes round some atoms.", "The cut breaks 9.2 Ba–Se (3.28 to 3.30 Å) and 3.1 Ba–Te (3.52 Å) bonds per nm², besides 3.1 Ba–Te (4.38 Å) contacts, for the two new faces together.", "The slab is bare and stoichiometric. A learned potential (PET-OMat) chose its cut and starting positions, from which r²SCAN+rVV10 relaxed it, with its middle held. A reconstruction may have been missed, and no other thickness was tried.", "The values leave out spin–orbit coupling.", "The remaining notes are on the crystal's structure and ground state.", "r²SCAN+rVV10 can give a metal moments that are too large, or that the real one lacks, and can choose the wrong order."], "caution": "Some of these results are doubtful; see the notes after them.", "values": {"surface_energy_J_per_m2": 0.84, "work_function_eV": 4.09, "tensile_surface_stress_averaged_over_directions_N_per_m": -0.6, "outer_atoms_move_out_from_slab_middle_A": {"Te": -1.49}}, "structure": {"cell": {"a": 4.688, "b": 15.395, "c": 27.68}, "sites": [["Ba", "4c", 0, 0.4659, 0.25], ["Ba", "8f", 0, 0.0897, 0.6051], ["Ba", "8f", 0, 0.1771, 0.1753], ["Ba", "8f", 0, 0.3632, 0.5347], ["Te", "4c", 0, 0.7955, 0.25], ["Se", "4a", 0, 0, 0], ["Se", "8f", 0, 0.273, 0.0734], ["Se", "8f", 0, 0.456, 0.6424]], "relaxed_in": "r²SCAN+rVV10", "starting_structure": "a calculated one from the Alexandria database", "slab": {"atoms": 52, "thickness_A": 15.4, "surface_cell": {"a": 4.69, "b": 27.68, "gamma": 90.0}}}, "ground_state": {"method": "r²SCAN+rVV10", "program": "dft", "energy_above_hull_meV_per_atom": 38, "magnetic_order": "ferromagnetic", "kind_of_order_is_decided_in_this_method": false}, "notes_on_the_results": {"notes": ["Relaxing forms new Ba–Te bonds of 3.58 Å in place of severed ones.", "It moves Te atoms by up to 1.5 Å, so the values are of a face that has rearranged, and may no longer end as it was cut.", "Another cut of this face gives 0.8 J/m², as the mean of its two sides.", "The remaining notes are on the crystal's structure and ground state.", "The magnetic order is undecided, since a rougher run with opposed spins, which are slight within the atomic spheres, ended near or below parallel spins and wasn't followed up."]}, "run_times": {"this_property": ["The learned potential PET-OMat, first guess at the structure, which DFT may not use (26 atoms): 8 s on 4 vCPUs (Intel Xeon).", "The learned potential PET-OMat, screening and relaxations of candidate slabs, 3 runs (at most 96 atoms): from 63 s (1 face) to 5.3 min (13 faces) on 16 vCPUs, summing to 7.6 min.", "r²SCAN+rVV10 relaxation in a fixed cell, 4 runs (spin-polarised, cell with vacuum): from 2.6 min (26 atoms, 64 k-points, 5 steps) to 7.4 min (52 atoms, 24 k-points, 5 steps) on 16 vCPUs, summing to 21 min.", "r²SCAN+rVV10 relaxation in a fixed cell, 2 runs (spin-polarised, cell with vacuum): 9.4 min (78 atoms, 8 k-points, 5 steps) and 13 min (52 atoms, 16 k-points, 6 steps) on 32 vCPUs (Intel Xeon).", "r²SCAN+rVV10 single point, 10 runs (spin-polarised): from 83 s (26 atoms, 252 k-points) to 9.0 min (52 atoms, 24 k-points, cell with vacuum) on 16 vCPUs, summing to 45 min.", "Together these used 31 vCPU-hours.", "These runs were for 6 cuts of its faces together."]}}